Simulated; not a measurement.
{"formula": "Ca2CuAu6", "space_group": "P-3m1", "property": "relaxed structure and formation energy", "method": {"name": "r²SCAN", "program": "dft", "known_error": "On alloys and other crystals with few anions or none in our tests, it missed measured formation enthalpies by 0.05 eV per atom and volumes by 1.5% on average. Its competing phases and elements may have used any of our builds. Put on one zero, their energies agreed within 0.13 meV per atom in nine of ten, but about one magnetic run in fifty ended in another state."}, "notes": ["A learned potential took the relaxation's first steps, and DFT finished it. No distortion of lower symmetry was looked for, except any that an order of spins or orbitals brings, so the crystal may be unstable against one.", "The values with spin–orbit coupling rest on a further run, with no atom moved. All the others leave it out.", "The hull is built from a list of measured and predicted phases of these elements, in the same method. Most of those were relaxed by a learned potential and then loosely by DFT, which in a few left the potential's cell as it was.", "In our tests the cohesive energies of 22 transition metals missed by 0.4 eV per atom on average, and a compound carries its elements' errors in proportion.", "The states at the Fermi level are averaged over about 0.1 eV.", "The formation energy is relative to fcc Ca, fcc Cu and fcc Au.", "Our list of phases has no other structure of this formula, so none was compared."], "structure": {"cell": {"a": 5.771, "c": 6.185}, "sites": [["Ca", "2d", "1/3", "2/3", 0.1395], ["Cu", "1a", 0, 0, 0], ["Au", "6i", 0.172, 0.828, 0.6886]], "relaxed_in": "r²SCAN", "before_relaxation": {"source": "a calculated one from the Alexandria database", "space_group": "P-3m1", "cell": {"a": 5.924, "c": 6.096}, "sites": [["Ca", "2d", "1/3", "2/3", 0.1509], ["Cu", "1a", 0, 0, 0], ["Au", "6i", 0.1736, 0.8264, 0.6889]]}}, "values": {"formation_energy_eV_per_atom": -0.52, "energy_above_hull_meV_per_atom": 30, "cohesive_energy_eV_per_atom": 3.7, "band_gap_eV": 0.0, "states_at_fermi_level_per_eV_per_atom": 0.42, "unenhanced_sommerfeld_coefficient_mJ_per_K2_per_mol_of_atoms": 1.0, "density_g_per_cm3": 12.34, "volume_Å3_per_atom": 19.82, "magnetic_order": "none", "formation_energy_with_spin_orbit_eV_per_atom": -0.527, "band_gap_with_spin_orbit_eV": 0.0, "states_at_fermi_level_with_spin_orbit_per_eV_per_atom": 0.43, "dimensions_of_bonding": 3, "is_polar": false, "nearest_neighbours_Å": {"Cu–Au": 2.58, "Ca–Au": 3.08}, "neighbours": {"Ca": "12 Au (6 at 3.08, 3 at 3.22 and 3 at 3.76 Å), 3 Cu at 3.44 Å and 3 Ca at 3.75 Å", "Cu": "6 Au at 2.58 Å and 6 Ca at 3.44 Å [distorted icosahedron]", "Au": "1 Cu at 2.58 Å, 6 Au (2 at 2.79, 2 at 2.90 and 2 at 2.98 Å) and 4 Ca (2 at 3.08, 1 at 3.22 and 1 at 3.76 Å)"}, "lowest_mixture_of_other_formulas": [{"formula": "Ca2Au7", "space_group": "Cmcm", "share_of_atoms": 0.667, "formation_energy_eV_per_atom": -0.571, "structure_is_by_analogy": true}, {"formula": "CaAu2", "space_group": "Imma", "share_of_atoms": 0.222, "formation_energy_eV_per_atom": -0.763, "structure_is_from": "the Materials Project"}, {"formula": "Cu", "share_of_atoms": 0.111}], "energy_above_that_mixture_meV_per_atom": 30}, "notes_on_the_results": {"notes": ["No lower state came from starting with parallel spins."]}, "run_times": {"relaxation_and_ground_state": ["The learned potential PET-MAD, first guess at the structure, which DFT may not use (9 atoms): 12 s on 4 vCPUs (AMD EPYC).", "r²SCAN single point, 5 runs (9 atoms): from 9 s (180 k-points, light settings) to 25 s (600 k-points) on 4 vCPUs (AMD EPYC), summing to 78 s.", "r²SCAN relaxation (9 atoms, 336 k-points, 6 steps): 12 s on 16 vCPUs (AMD EPYC).", "r²SCAN single point with band energies (9 atoms, 336 k-points, bands at 189 k-points): 13 s on 16 vCPUs (AMD EPYC).", "r²SCAN single point with density of states (9 atoms, 5×5×5 k-mesh, 10×10×10 k-mesh for the density of states): 23 s on 4 vCPUs (AMD EPYC).", "r²SCAN+SOC single point with density of states (9 atoms, 5×5×5 k-mesh, 10×10×10 k-mesh for the density of states): 26 s on 16 vCPUs (AMD EPYC).", "Together these used 21 vCPU-minutes."]}}